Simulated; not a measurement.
{"formula": "ScNi2Ga2", "space_group": "I4/mmm", "property": "Bader charges", "method": {"name": "r²SCAN, with Bader's analysis of the density", "program": "our DFT code", "known_error": "In our tests on over 100 crystals, our DFT code's and VASP's mean charges of an element differed by 0.01 e in the median, and by about 0.3 e at most, in perchlorates, where our DFT code's match a calculation with all the electrons."}, "notes": ["Sites are numbered by element in the order of the structure's list, and are given only where an element's atoms differ by 0.05 e or more.", "A Bader charge is not an oxidation state: in a salt it's usually smaller, and in an alloy it also counts how the atoms share the space.", "Our own script averages the atoms' charges, and gives any maximum of the density on a bond between two like atoms of a non-metal or metalloid to those atoms.", "Electrons between the atoms, as in an electride, count as an atom's unless the density has a maximum there."], "values": {"mean_charges_e": {"Sc": 1.64, "Ni": -0.66, "Ga": -0.16}, "charges_of_unlike_sites_e": {"Ni1": -0.45, "Ni2": -0.88, "Ga1": -0.07, "Ga2": -0.25}, "mean_basin_volumes_Å3": {"Sc": 11.6, "Ni": 15.5, "Ga": 15.8}}, "structure": {"cell": {"a": 3.816, "c": 20.376}, "sites": [["Sc", "4e", 0, 0, 0.1237], ["Ni", "4d", 0, 0.5, 0.25], ["Ni", "4e", 0, 0, 0.4313], ["Ga", "4c", 0, 0.5, 0], ["Ga", "4e", 0, 0, 0.3187]], "relaxed_in": "r²SCAN", "starting_structure": "a calculated one from the Alexandria database"}, "ground_state": {"method": "r²SCAN", "program": "our DFT code", "energy_above_hull_meV_per_atom": 84, "magnetic_order": "none"}, "run_times": {"this_property": ["Our DFT code, r²SCAN single point with Bader charges (10 atoms, 675 k-points): 58 s on 4 vCPUs (Intel Xeon)."]}}